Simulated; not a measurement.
{"material": "Ni₃Ga₇", "family": "compounds of solder joints and wire bonds", "design": {"compound": "Ni3Ga7", "pad": "Ni", "solder": "Ga"}, "formula": "Ni3Ga7", "started_from": "a structure of the plain compound from a list of calculated crystals, which a learned potential may have relaxed", "space_group_of_that_start": "Im-3m", "method": "r²SCAN, at 0 K, with the cell and atoms relaxed and without spin–orbit coupling", "check_against_measurements": {"summary": "For plain compounds the change of volume passed its check against diffraction, where differences between two missed by 1.6 percentage points (root mean square, 106 crystals), or 2.1 for those of Fe and Co (19). Differences in the heat missed calorimetry's by 11 kJ for each mole of atoms on 44 crystals, and by 9 on 8 of Fe and Co. Young's modulus was compared with measurements on 15, one of them calculated in another structure, while Fe₃Al, tried later, gave no value. The energy above rivals is unchecked.", "properties": {"change of volume": {"bar": "met", "least_change_taken_as_resolved": "2.2 percentage points"}, "heat of reaction": {"bar": "missed, with an error in a change of 11 kJ for each mole of atoms, against a bar of 8 and 27 for predicting no change", "least_change_taken_as_resolved": "11.1 kJ/mol of atoms"}, "Young's modulus": {"bar": "missed, with an error in a ratio of a factor of 1.33, against a bar of 1.22 and 1.58 for predicting no change", "least_change_taken_as_resolved": "34%"}}}, "warnings": "The compound is in the lowest of the ordered structures that were tried, which isn't always the one that is known, and it may form only when hot or under pressure. Most measured compounds of Cu, Ni, Fe and Co give out more heat than is calculated, so a positive heat needn't mean that one doesn't form. The rivals are the elements and a list of binary compounds, calculated in the same way, with no solid solutions or ternary compounds. Phonons aren't tested.", "volume_change_on_forming_from_the_solid_elements_percent": -11.95, "heat_of_formation_kJ_per_mole_of_atoms": -29.62, "energy_above_its_rivals_kJ_per_mole_of_atoms": 1.29, "rivals_lowest_mixture_by_shares_of_the_atoms": {"Ga": 0.25, "Ni2Ga3": 0.75}, "largest_move_of_an_atom_on_relaxing_angstrom": 0.01, "largest_strain_of_the_cells_shape_percent": 0.0, "passes_the_test_of_stability": true, "test_of_stability": "On relaxing, no atom moves by over 0.6 Å and the cell's shape strains by at most 12%. The crystal also lies at most 5 kJ for each mole of atoms above its rivals, or, if the compound without additives already lies above its own rivals, at most 5 kJ more than that.", "volume_cubic_angstrom_per_atom": 14.606, "density_g_per_cm3": 7.55, "structure_before_relaxing": {"cell_angstrom": [[-4.2337, 4.2337, 4.2337], [4.2337, -4.2337, 4.2337], [4.2337, 4.2337, -4.2337]], "symbols": ["Ga", "Ga", "Ga", "Ga", "Ga", "Ga", "Ga", "Ga", "Ga", "Ga", "Ga", "Ga", "Ga", "Ga", "Ni", "Ni", "Ni", "Ni", "Ni", "Ni"], "fractional_positions": [[0.5, 0.25, 0.75], [0.75, 0.25, 0.5], [0.25, 0.75, 0.5], [0.25, 0.5, 0.75], [0.75, 0.5, 0.25], [0.5, 0.75, 0.25], [-0.0, 0.32241, -0.0], [-0.0, -0.0, 0.67759], [0.67759, -0.0, -0.0], [0.32241, 0.32241, 0.32241], [0.32241, 0.0, 0.0], [0.67759, 0.67759, 0.67759], [0.0, 0.0, 0.32241], [0.0, 0.67759, 0.0], [0.0, 0.34926, 0.34926], [0.34926, 0.34926, 0.0], [0.65074, 0.65074, 0.0], [0.34926, 0.0, 0.34926], [0.65074, 0.0, 0.65074], [-0.0, 0.65074, 0.65074]]}, "structure_after_relaxing": {"cell_angstrom": [[-4.1799, 4.1799, 4.1799], [4.1799, -4.1799, 4.1799], [4.1799, 4.1799, -4.1799]], "symbols": ["Ga", "Ga", "Ga", "Ga", "Ga", "Ga", "Ga", "Ga", "Ga", "Ga", "Ga", "Ga", "Ga", "Ga", "Ni", "Ni", "Ni", "Ni", "Ni", "Ni"], "fractional_positions": [[0.5, 0.25, 0.75], [0.75, 0.25, 0.5], [0.25, 0.75, 0.5], [0.25, 0.5, 0.75], [0.75, 0.5, 0.25], [0.5, 0.75, 0.25], [-0.0, 0.3219, 0.0], [0.0, 0.0, 0.6781], [0.6781, 0.0, 0.0], [0.3219, 0.3219, 0.3219], [0.3219, 0.0, 0.0], [0.6781, 0.6781, 0.6781], [0.0, 0.0, 0.3219], [0.0, 0.6781, 0.0], [0.0, 0.35029, 0.35029], [0.35029, 0.35029, 0.0], [0.64971, 0.64971, 0.0], [0.35029, 0.0, 0.35029], [0.64971, 0.0, 0.64971], [0.0, 0.64971, 0.64971]]}, "hill_moduli_GPa": {"young": 182.1, "bulk": 118.7, "shear": 73.2}, "elastic_constants_in_the_relaxed_structures_axes_GPa": [[232.3, 61.9, 61.9, 0.0, 0.0, 0.0], [61.9, 232.3, 61.9, 0.0, 0.0, 0.0], [61.9, 61.9, 232.3, 0.0, 0.0, 0.0], [0.0, 0.0, 0.0, 66.1, -0.0, -0.0], [0.0, 0.0, 0.0, -0.0, 66.1, -0.0], [0.0, 0.0, 0.0, -0.0, -0.0, 66.1]], "elasticity": "Voigt order xx, yy, zz, yz, xz, xy, with engineering shears, from stresses under strains of about 1% with the atoms relaxed. The moduli are Hill's means for random grains.", "run_times": ["r²SCAN relaxation of the cell, 2 runs (20 atoms): 47 to 48 s each on 16 vCPUs (AMD EPYC, Intel Xeon).", "r²SCAN relaxation in a strained cell, 3 runs (20 atoms): 72 to 233 s each on 16 vCPUs (AMD EPYC, Intel Xeon).", "r²SCAN bands in the DFT code (20 atoms): 9 s on 16 vCPUs (AMD EPYC)."]}